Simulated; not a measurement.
{"material": "CuZn(110) on C(110) (diamond structure)", "family": "metal films on covalent crystals", "design": {"metal": "CuZn(110)", "substrate": "diamond(110)"}, "interface": "CuZn(110) on C(110) (diamond structure)", "metal_structure": "caesium chloride", "model": "A clean film on a clean face, at 0 K. It is strained to a common cell with at least six of its atoms to a layer, and never to a smaller one or a multiple of that, even where the two lattices match, so it usually meets the face at many different sites. The work of adhesion is the work to part them, or twice the metal's surface energy if that is less. The contact angle follows from it by the Young–Dupré equation.", "method": "r²SCAN+rVV10 with PAW at 450 eV, in the DFT code. The learned potential PET-MAD searched for the face's reconstruction and the film's placing, and DFT relaxed the lowest that it found, with the ceramic's lower half held and the film's outer layers rigid. There is no dipole correction. Each material's crystal and surface energy, and an insulator's band edges, were calculated once beforehand, and aren't among this design's timed runs.", "check_against_measurements": {"summary": "This method failed its check. The work of adhesion was compared with published wetting, mostly read at second hand. Nearly all is of liquid drops, whose works were divided by 0.78, the median ratio of the liquids' measured tensions to the calculated surface energies. On 27 pairs, changes were 0.65 J/m² off, where 0.45 was allowed and predicting none gives 0.61, and the values were 0.7 J/m² too high on average, perhaps because the measured faces were oxidised. Changes of metal on one crystal were 0.44 off, against 0.70, and changes of crystal 0.92, against 0.36. The angle was not scored, and the height and the barrier are unchecked. Only six of the listed crystals were compared, and no film of Sb, Bi or a compound.", "properties": {}}, "warnings": ["The film is perfectly ordered, and none of its elements is let gather at a face. Its contact angle is only formal."], "work_of_adhesion_J_per_m2": 3.02, "work_to_part_J_per_m2": 3.02, "work_to_part_before_sides_relax_J_per_m2": 4.0, "work_to_part_by_PET_MAD_J_per_m2": 2.51, "given_back_as_sides_relax_J_per_m2": {"film": 0.23, "ceramic": 0.76}, "contact_angle_degrees": 30, "metal_surface_energy_J_per_m2": 1.61, "ceramic_surface_energy_mean_of_both_faces_J_per_m2": 5.98, "first_layer_above_highest_ceramic_atom_angstrom": 1.78, "first_layer_to_nearest_ceramic_atom": {"Cu–C": {"least_angstrom": 2.03, "mean_angstrom": 2.09, "film_atoms": 3, "film_atoms_near_the_least": 3, "near_means_within_angstrom": 0.35}, "Zn–C": {"least_angstrom": 2.01, "mean_angstrom": 2.12, "film_atoms": 3, "film_atoms_near_the_least": 3, "near_means_within_angstrom": 0.35}}, "in_the_top_angstrom_of_a_cell_of_the_bare_face": "4 C", "area_angstrom2": 35.8, "film_principal_strains": [-0.0004, -0.0004], "angle_as_laid_between_film_shortest_in_plane_bond_and_face_shortest_repeat_degrees": 19.5, "k_mesh": [5, 4, 1], "electron_barrier_with_HSE06_edges_eV": 4.04, "ceramic_HSE06_gap_on_its_mesh_eV": 5.34, "barrier_range_over_the_middle_atoms_eV": 0.23, "barrier_definition": "The bulk's HSE06 conduction edge, lined up on the electrostatic potential at the slab's middle atoms, less the slab's r²SCAN+rVV10 Fermi level. The range is the span of those atoms' line-ups. That span is between single sites of a thin, relaxed slab, and isn't the mean's error. In 173 test designs the innermost atoms alone moved the mean by at most about 0.25 eV.", "bulk_HSE06_and_r2SCAN_edges_seconds_on_16_CPUs": 7, "crystals": ["CuZn is indexed in Pm-3m, with a = 2.906 Å, as DFT relaxed it. It started from the Crystallography Open Database's entry 9008814, which PET-MAD relaxed first."], "structure_relaxed_by_PET_MAD": {"cell_angstrom": [[5.032, 0.0, 0.0], [0.0, 7.116, 0.0], [0.0, 0.0, 26.394]], "elements": ["C", "C", "C", "C", "C", "C", "C", "C", "C", "C", "C", "C", "C", "C", "C", "C", "C", "C", "C", "C", "C", "C", "C", "C", "C", "C", "C", "C", "C", "C", "C", "C", "C", "C", "C", "C", "C", "C", "C", "C", "C", "C", "C", "C", "C", "C", "C", "C", "C", "C", "C", "C", "C", "C", "C", "C", "Zn", "Zn", "Zn", "Cu", "Cu", "Cu", "Zn", "Zn", "Zn", "Cu", "Cu", "Cu", "Zn", "Zn", "Zn", "Cu", "Cu", "Cu", "Zn", "Zn", "Zn", "Cu", "Cu", "Cu"], "positions_angstrom": [[3.774, 2.775, 5.503], [3.774, 6.333, 5.503], [1.258, 2.775, 5.503], [1.258, 6.333, 5.503], [2.516, 7.011, 5.5], [2.516, 3.453, 5.5], [0.0, 7.011, 5.5], [0.0, 3.453, 5.5], [0.0, 0.923, 6.558], [0.0, 4.481, 6.558], [2.516, 0.923, 6.558], [2.516, 4.481, 6.558], [3.774, 1.745, 6.558], [3.774, 5.303, 6.558], [1.258, 1.745, 6.558], [1.258, 5.303, 6.558], [3.774, 2.672, 7.852], [3.774, 6.23, 7.852], [1.258, 2.672, 7.852], [1.258, 6.23, 7.852], [2.516, 7.113, 7.852], [2.516, 3.555, 7.852], [0.0, 7.113, 7.852], [0.0, 3.555, 7.852], [0.0, 0.89, 9.108], [0.0, 4.448, 9.108], [2.516, 0.89, 9.108], [2.516, 4.448, 9.108], [1.258, 1.779, 9.108], [1.258, 5.337, 9.108], [3.774, 1.779, 9.108], [3.774, 5.337, 9.108], [3.774, 2.665, 10.372], [3.773, 6.234, 10.369], [1.258, 2.665, 10.374], [1.258, 6.234, 10.369], [2.515, 7.121, 10.376], [2.515, 3.55, 10.363], [-0.0, 7.121, 10.375], [0.0, 3.55, 10.363], [-0.002, 0.921, 11.661], [-0.001, 4.452, 11.619], [2.518, 0.92, 11.665], [2.514, 4.451, 11.619], [1.256, 1.78, 11.659], [1.258, 5.304, 11.622], [3.772, 1.78, 11.649], [3.774, 5.306, 11.611], [3.765, 2.725, 12.886], [3.78, 6.242, 12.823], [1.249, 2.726, 12.904], [1.264, 6.271, 12.798], [2.52, 7.029, 12.832], [2.514, 3.55, 12.845], [0.008, 7.039, 12.824], [-0.012, 3.549, 12.846], [5.036, 6.675, 14.914], [6.371, 4.394, 14.548], [8.673, 8.884, 14.638], [7.532, 6.659, 14.886], [3.842, 4.575, 14.339], [6.196, 8.861, 14.676], [6.615, 7.859, 16.845], [8.517, 5.384, 16.766], [5.019, 10.22, 16.639], [6.025, 5.41, 16.799], [7.531, 10.196, 16.644], [4.074, 7.883, 16.813], [5.02, 6.633, 18.839], [6.697, 4.261, 18.839], [8.374, 9.005, 18.839], [7.536, 6.633, 18.839], [4.181, 4.261, 18.839], [5.858, 9.005, 18.839], [6.697, 7.819, 20.894], [8.374, 5.447, 20.894], [5.02, 10.191, 20.894], [5.858, 5.447, 20.894], [7.536, 10.191, 20.894], [4.181, 7.819, 20.894]]}, "structure_relaxed_by_DFT": {"cell_angstrom": [[5.032, 0.0, 0.0], [0.0, 7.116, 0.0], [0.0, 0.0, 26.394]], "elements": ["C", "C", "C", "C", "C", "C", "C", "C", "C", "C", "C", "C", "C", "C", "C", "C", "C", "C", "C", "C", "C", "C", "C", "C", "C", "C", "C", "C", "C", "C", "C", "C", "C", "C", "C", "C", "C", "C", "C", "C", "C", "C", "C", "C", "C", "C", "C", "C", "C", "C", "C", "C", "C", "C", "C", "C", "Zn", "Zn", "Zn", "Cu", "Cu", "Cu", "Zn", "Zn", "Zn", "Cu", "Cu", "Cu", "Zn", "Zn", "Zn", "Cu", "Cu", "Cu", "Zn", "Zn", "Zn", "Cu", "Cu", "Cu"], "positions_angstrom": [[3.774, 2.775, 5.503], [3.774, 6.333, 5.503], [1.258, 2.775, 5.503], [1.258, 6.333, 5.503], [2.516, 7.011, 5.5], [2.516, 3.453, 5.5], [0.0, 7.011, 5.5], [0.0, 3.453, 5.5], [0.0, 0.923, 6.558], [0.0, 4.481, 6.558], [2.516, 0.923, 6.558], [2.516, 4.481, 6.558], [3.774, 1.745, 6.558], [3.774, 5.303, 6.558], [1.258, 1.745, 6.558], [1.258, 5.303, 6.558], [3.774, 2.672, 7.852], [3.774, 6.23, 7.852], [1.258, 2.672, 7.852], [1.258, 6.23, 7.852], [2.516, 7.113, 7.852], [2.516, 3.555, 7.852], [0.0, 7.113, 7.852], [0.0, 3.555, 7.852], [0.0, 0.89, 9.108], [0.0, 4.448, 9.108], [2.516, 0.89, 9.108], [2.516, 4.448, 9.108], [1.258, 1.779, 9.108], [1.258, 5.337, 9.108], [3.774, 1.779, 9.108], [3.774, 5.337, 9.108], [3.775, 2.663, 10.369], [3.774, 6.236, 10.366], [1.259, 2.664, 10.374], [1.258, 6.236, 10.368], [2.516, 7.12, 10.375], [2.516, 3.548, 10.362], [0.001, 7.12, 10.373], [0.001, 3.547, 10.362], [0.001, 0.91, 11.657], [-0.001, 4.453, 11.609], [2.52, 0.912, 11.662], [2.515, 4.453, 11.608], [1.258, 1.774, 11.658], [1.26, 5.308, 11.615], [3.774, 1.774, 11.645], [3.776, 5.309, 11.605], [3.765, 2.725, 12.86], [3.784, 6.236, 12.81], [1.248, 2.737, 12.887], [1.27, 6.264, 12.795], [2.528, 7.031, 12.825], [2.513, 3.55, 12.822], [0.01, 7.036, 12.818], [-0.015, 3.549, 12.824], [5.044, 6.72, 14.91], [6.399, 4.423, 14.524], [8.65, 8.924, 14.645], [7.54, 6.695, 14.865], [3.866, 4.584, 14.34], [6.169, 8.922, 14.687], [6.633, 7.869, 16.84], [8.515, 5.431, 16.76], [5.006, 10.253, 16.605], [6.022, 5.436, 16.781], [7.523, 10.244, 16.595], [4.097, 7.905, 16.819], [5.006, 6.642, 18.811], [6.683, 4.27, 18.811], [8.36, 9.014, 18.811], [7.522, 6.642, 18.811], [4.167, 4.27, 18.811], [5.844, 9.014, 18.811], [6.683, 7.828, 20.866], [8.36, 5.456, 20.866], [5.006, 10.2, 20.866], [5.844, 5.456, 20.866], [7.522, 10.2, 20.866], [4.167, 7.828, 20.866]]}, "run_times": ["search of a film's placings with PET-MAD (80 atoms): 62 s on 16 vCPUs (AMD EPYC).", "r²SCAN+rVV10 relaxation of a slab, 5 runs (24 to 80 atoms): 28 to 257 s each on 16 vCPUs (Intel Xeon).", "r²SCAN+rVV10 levels of a slab (80 atoms): 45 s on 16 vCPUs (Intel Xeon)."]}